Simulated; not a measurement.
{"formula": "SnN2", "space_group": "Pa-3", "property": "lattice thermal conductivity", "of": {"temperature_K": 300}, "method": {"name": "the phonons' Boltzmann equation with three-phonon, four-phonon and isotope scattering, and wave-like tunnelling between branches, on forces from r²SCAN", "program": "The DFT code, phono3py 4.13 and FourPhonon 1.3, with our own scripts for the force constants", "known_error": "In our test of r²SCAN near 300 K on 44 crystals that are bonded in three dimensions, it lay typically 13% above single crystals' measured values and 50% above polycrystals', and one in ten was off by a factor of 2."}, "notes": ["The conductivity is a mean over directions, for the perfect lattice as it is at 0 K, whether or not that survives to this temperature.", "The force constants were fitted to the forces in 62 randomly displaced supercells, with Born charges found by perturbation theory with r²SCAN.", "The strongest bonds set the cubic forces' share, which says little of a loosely held atom.", "The carriers' medians are weighted by the heat that each mode carries, and that of the free path needn't be the product of the other two. These medians follow whichever modes still carry the heat, so more scattering can raise them.", "Branches are counted from the lowest at each wavevector.", "The phonons' mesh has 729 wavevectors, and a listed mode's share of the heat is that of all its equivalent wavevectors together. The modes nearest Γ also stand for the longer waves that the mesh misses, so their shares, and those of the lowest frequencies, depend on the mesh.", "The grains' walls are taken to scatter every phonon.", "Wavevectors q are in the reciprocal axes of the conventional cell.", "The values leave out spin–orbit coupling.", "The remaining notes are on the crystal's structure and ground state.", "The gap in r²SCAN is typically 20 to 30% too narrow, by our tests."], "values": {"conductivity_W_per_m_K": 57, "isotopically_pure_conductivity_W_per_m_K": 64, "conductivity_in_100_nm_grains_W_per_m_K": 19, "frequency_below_which_heat_is_carried_in_100_nm_grains_cm-1": {"50%": 141, "90%": 239}, "percent_of_heat_by_the_lowest_three_branches_in_100_nm_grains": 52, "lattice_thermal_diffusivity_mm2_per_s": 22, "isochoric_heat_capacity_MJ_per_m3_K": 2.56, "heat_carriers": {"median_free_path_nm": 250, "median_speed_km_per_s": 4.4, "median_lifetime_ps": 57, "percent_of_heat_capacity_that_carries_half_the_heat": 0.77}, "frequency_below_which_heat_is_carried_cm-1": {"50%": 92, "90%": 204}, "percent_of_heat_by_frequency_cm-1": {"0 to 50": 29, "50 to 75": 11, "75 to 100": 17, "100 to 125": 11, "125 to 150": 11, "150 to 175": 4, "175 to 200": 6, "200 to 225": 5, "225 to 250": 3, "over 250": 3}, "percent_of_heat_by_branch": {"1": 20, "2": 38, "3": 20, "4": 2, "5": 2, "6": 1, "7 to 36": 17}, "modes_that_carry_the_most_heat": [{"branch": 2, "at": "q = (1/9, 0, 0)", "equivalent_wavevectors": 6, "frequency_cm-1": 34, "speed_km_per_s": 4.5, "lifetime_ps": 570, "percent_of_heat": 9.8}, {"branch": 2, "at": "q = (1/9, 1/9, 0)", "equivalent_wavevectors": 12, "frequency_cm-1": 48, "speed_km_per_s": 4.5, "lifetime_ps": 330, "percent_of_heat": 9.5}, {"branch": 1, "at": "q = (1/9, 0, 0)", "equivalent_wavevectors": 6, "frequency_cm-1": 34, "speed_km_per_s": 4.5, "lifetime_ps": 530, "percent_of_heat": 8.9}, {"branch": 3, "at": "q = (1/9, 1/9, 0)", "equivalent_wavevectors": 12, "frequency_cm-1": 77, "speed_km_per_s": 7.2, "lifetime_ps": 66, "percent_of_heat": 4.8}, {"branch": 3, "at": "q = (1/9, 1/9, 1/9)", "equivalent_wavevectors": 8, "frequency_cm-1": 94, "speed_km_per_s": 7.2, "lifetime_ps": 94, "percent_of_heat": 4.1}, {"branch": 3, "at": "q = (2/9, 1/9, 1/9)", "equivalent_wavevectors": 24, "frequency_cm-1": 129, "speed_km_per_s": 6.5, "lifetime_ps": 39, "percent_of_heat": 3.4}, {"branch": 3, "at": "q = (1/9, 0, 0)", "equivalent_wavevectors": 6, "frequency_cm-1": 54, "speed_km_per_s": 7.3, "lifetime_ps": 57, "percent_of_heat": 2.5}, {"branch": 2, "at": "q = (2/9, 0, 1/9)", "equivalent_wavevectors": 12, "frequency_cm-1": 73, "speed_km_per_s": 4.1, "lifetime_ps": 110, "percent_of_heat": 2.0}], "heat_capacity_weighted_anharmonic_linewidth_percent_of_frequency": 0.48, "cubic_forces_at_classical_thermal_displacements_percent_of_harmonic": 12, "four_phonon_percent_of_heat_carrying_phonons_scattering": 2, "tunnelling_percent_of_conductivity": 0}, "structure": {"cell": {"a": 5.087}, "sites": [["Sn", "4a", 0, 0, 0], ["N", "8c", 0.4159, 0.4159, 0.4159]], "relaxed_in": "r²SCAN", "starting_structure": "a calculated one from the Open Quantum Materials Database"}, "ground_state": {"method": "r²SCAN", "program": "dft", "energy_above_hull_meV_per_atom": 358, "magnetic_order": "none"}, "notes_on_the_results": {"notes": ["The conductivity would be 2% higher without four-phonon scattering, and 1% lower in the relaxation-time approximation.", "Our own correction for the longest sound waves, which phono3py's mesh samples poorly, gives 16% of the conductivity.", "By the fitted force constants, the lowest optical mode at Γ is 153 cm⁻¹, with 93% of its kinetic energy on Sn; and the lowest mode of the waves that double the cell, at X, is 121 cm⁻¹, moving the atoms mostly across the wavevector, with 90% of its kinetic energy on Sn and 10% on N. A mode can be low because its atoms are heavy, so these shares needn't show which atom is held most loosely.", "A separate calculation of its harmonic spectrum, by frozen waves, found no imaginary mode at its own wavevectors."]}, "run_times": {"this_property": ["Drawing of randomly displaced supercells: 2 s on 4 vCPUs (AMD EPYC).", "r²SCAN single point, 58 runs: from 4 s (48 atoms, 12 k-points) to 35 s (60 atoms, 12 k-points) on 16 vCPUs, summing to 12 min.", "r²SCAN single point, 8 runs (36 atoms, 18 k-points): 12 to 17 s each on 4 vCPUs (AMD EPYC), summing to 2.0 min.", "r²SCAN DFPT permittivity and Born charges with their ground state (12 atoms, 108 k-points, further k-points of its own for the field's response): 6 s on 16 vCPUs (AMD EPYC).", "phono3py and FourPhonon, phonon Boltzmann transport with three-phonon scattering and randomly sampled four-phonon processes, after a fit of force constants to given forces (12 atoms, 729 three-phonon q-points): 1.9 min on 16 vCPUs (AMD EPYC).", "Together these used 3.8 vCPU-hours."]}}